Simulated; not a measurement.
{"formula": "Y5Ni2Ag", "space_group": "I4/mcm", "property": "relaxed structure and formation energy", "method": {"name": "r²SCAN", "program": "dft", "known_error": "On alloys and other crystals with few anions or none in our tests, it missed measured formation enthalpies by 0.05 eV per atom and volumes by 1.5% on average. Its competing phases and elements may have used any of our builds. Put on one zero, their energies agreed within 0.13 meV per atom in nine of ten, but about one magnetic run in fifty ended in another state."}, "notes": ["A learned potential took the relaxation's first steps, and DFT finished it. No distortion of lower symmetry was looked for, except any that an order of spins or orbitals brings, so the crystal may be unstable against one.", "The hull is built from a list of measured and predicted phases of these elements, in the same method. Most of those were relaxed by a learned potential and then loosely by DFT, which in a few left the potential's cell as it was.", "In our tests the cohesive energies of 22 transition metals missed by 0.4 eV per atom on average, and a compound carries its elements' errors in proportion.", "The states at the Fermi level are averaged over about 0.1 eV.", "A label such as Y1 counts that element's sites, in the structure's order.", "The formation energy is relative to hcp Y (ferromagnetic in r²SCAN, unlike the real metal; the moments lower that metal by about 40 meV per Y atom), ferromagnetic fcc Ni and fcc Ag.", "Our list of phases has no other structure of this formula, so none was compared."], "caution": "Some of these results are doubtful; see the notes after them.", "values": {"formation_energy_eV_per_atom": -0.263, "energy_above_hull_meV_per_atom": 18, "cohesive_energy_eV_per_atom": 4.36, "band_gap_eV": 0.0, "states_at_fermi_level_per_eV_per_atom": 1.09, "unenhanced_sommerfeld_coefficient_mJ_per_K2_per_mol_of_atoms": 2.58, "density_g_per_cm3": 5.78, "volume_Å3_per_atom": 24.05, "magnetic_order": "none", "dimensions_of_bonding": 3, "is_polar": false, "nearest_neighbours_Å": {"Ni–Ni": 2.73, "Y–Ni": 2.85, "Y–Ag": 3.24}, "neighbours": {"Y1": "4 Ni at 3.02 Å, 2 Ag at 3.29 Å and 8 Y at 3.38 Å", "Y2": "3 Ni (2 at 2.85 and 1 at 2.91 Å), 2 Ag at 3.24 Å and 5 Y at 3.38 to 3.58 Å", "Ni": "1 Ni at 2.73 Å and 8 Y (4 at 2.85, 2 at 2.91 and 2 at 3.02 Å)", "Ag": "10 Y (8 at 3.24 and 2 at 3.29 Å)"}, "lowest_mixture_of_other_formulas": [{"formula": "Y4NiAg", "space_group": "F-43m", "share_of_atoms": 0.75, "formation_energy_eV_per_atom": -0.25, "structure_is_from": "Alexandria"}, {"formula": "YNi", "space_group": "Pnma", "share_of_atoms": 0.25, "formation_energy_eV_per_atom": -0.374, "structure_is_from": "the Materials Project"}], "energy_above_that_mixture_meV_per_atom": 18}, "structure": {"cell": {"a": 7.65, "c": 13.152}, "sites": [["Y", "4c", 0, 0, 0], ["Y", "16l", 0.1614, 0.6614, 0.1362], ["Ni", "8h", 0.3737, 0.8737, 0], ["Ag", "4a", 0, 0, 0.25]], "relaxed_in": "r²SCAN", "before_relaxation": {"source": "a calculated one from the Alexandria database", "space_group": "I4/mcm", "cell": {"a": 7.689, "c": 13.152}, "sites": [["Y", "4c", 0, 0, 0], ["Y", "16l", 0.1608, 0.6608, 0.1367], ["Ni", "8h", 0.373, 0.873, 0], ["Ag", "4a", 0, 0, 0.25]]}}, "notes_on_the_results": {"notes": ["In a separate calculation of its elastic constants at 0 K, a strain lowered the structure's energy, so it came out mechanically unstable. These values are for it undistorted.", "No lower state came from starting with parallel or opposed spins. The first, coarse run had moments, which died in the relaxation."]}, "run_times": {"relaxation_and_ground_state": ["The learned potential PET-OMat, first guess at the structure, which DFT may not use (16 atoms): 9 s on 4 vCPUs (Intel Xeon).", "r²SCAN single point, 3 runs (16 atoms): from 11 s (5×5×5 k-mesh, light settings) to 30 s (3×3×3 k-mesh, spin-polarised) on 4 vCPUs (AMD EPYC), summing to 68 s.", "r²SCAN single point, 8 runs (16 atoms, 5×5×5 k-mesh, spin-polarised, light settings): 11 to 46 s each on 16 vCPUs (AMD EPYC), summing to 2.9 min.", "r²SCAN relaxation, 2 runs (16 atoms, 5×5×5 k-mesh, spin-polarised, 4 steps): 33 to 35 s each on 16 vCPUs (AMD EPYC).", "r²SCAN single point with band energies (16 atoms, 5×5×5 k-mesh, bands at 70 k-points): 16 s on 16 vCPUs (AMD EPYC).", "Together these used 74 vCPU-minutes."]}}